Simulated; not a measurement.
{"formula": "Ti6Co7Al16", "space_group": "Fm-3m", "property": "surface energy and work function", "of": {"face": "(1 1 0)", "terminations": ["2 Al, with 2 Ti at 0.12 Å beneath it as cut", "Ti2Co3Al8, with 2 Al at 1.45 Å beneath it as cut"]}, "method": {"name": "r²SCAN on a slab", "program": "dft", "known_error": "In our r²SCAN tests on four faces of Fe and Ni, work functions were 0.25 to 1.0 eV too low, and Fe's mean surface energy matched measurement; other magnets' are untested."}, "notes": ["The slab was started in the crystal's magnetic order, and no other was tried at the face.", "The surface stress is rough: in our test on one face of a metal, it went from 0.8 to 1.9 N/m with the mesh and the thickness.", "The moments are sizes, for each element's outermost atoms, however deep those lie. Each is within a sphere whose radius is about 0.4 of its atom's shortest bond, so a change in that bond at the face changes the value by that alone.", "The cut breaks 18.6 Al–Al (2.66 to 2.91 Å), 14.5 Co–Al (2.39 to 2.58 Å), 12.4 Ti–Al (2.70 to 2.97 Å), 8.3 Ti–Co (3.00 Å) and 6.2 Ti–Ti (3.15 Å) bonds per nm², for the two new faces together.", "The slab's two sides differ, so its energy and stress are their means, and any pair of numbers is in the order of the terminations.", "The slab is bare and stoichiometric. A learned potential (PET-OMat) chose its cut and starting positions, from which r²SCAN relaxed it, with its middle held. A reconstruction may have been missed, and no other thickness was tried.", "The remaining notes are on the crystal's structure and ground state.", "r²SCAN puts the magnetic metals Cr, Fe and Co too low in energy beside many of their compounds, so one that has been made can seem unstable, most of all where that element is among its competing phases."], "caution": "The crystal's structure or ground state is in some doubt; see the notes after the results.", "structure": {"cell": {"a": 11.686}, "sites": [["Ti", "24e", 0.3094, 0, 0], ["Co", "4a", 0, 0, 0], ["Co", "24d", 0, 0.25, 0.25], ["Al", "32f", 0.1186, 0.1186, 0.1186], ["Al", "32f", 0.338, 0.338, 0.338]], "relaxed_in": "r²SCAN", "starting_structure": "a calculated one from the Materials Project", "slab": {"atoms": 87, "thickness_A": 12.4, "surface_cell": {"a": 8.26, "b": 11.69, "gamma": 90.0}}}, "values": {"mean_surface_energy_J_per_m2": 2.03, "work_function_eV": [4.28, 4.49], "mean_tensile_surface_stress_averaged_over_directions_N_per_m": 1.9, "outer_atoms_move_out_from_slab_middle_A": [{"Al": 0.12}, {"Co": {"least": -0.18, "greatest": 0.0}, "Al": {"least": 0.0, "greatest": 0.16}, "Ti": -0.16}], "moment_within_spheres_of_topmost_atoms_μB": [{"Ti": 0.58, "Co": 0.72}, {"Ti": 0.72, "Co": {"least": 0.87, "greatest": 1.2}}], "their_moment_within_spheres_in_the_crystal_μB": [{"Ti": 0.31, "Co": 0.25}, {"Ti": 0.31, "Co": 0.27}]}, "ground_state": {"method": "r²SCAN", "program": "dft", "energy_above_hull_meV_per_atom": 23, "magnetic_order": "ferrimagnetic"}, "notes_on_the_results": {"notes": ["The remaining notes are on the crystal's structure and ground state.", "DFT often gives a metal weak moments that the real one lacks, so this one's may not be real."]}, "run_times": {"this_property": ["The learned potential PET-OMat, first guess at the structure, which DFT may not use (29 atoms): 8 s on 4 vCPUs (AMD EPYC).", "The learned potential PET-OMat, screening and relaxations of candidate slabs, 4 runs: from 58 s (at most 96 atoms, 1 face) to 2.8 min (at most 169 atoms, 3 faces) on 16 vCPUs, summing to 6.5 min.", "r²SCAN relaxation in a fixed cell, 4 runs (spin-polarised, cell with vacuum): from 89 s (58 atoms, 25 k-points, 5 steps) to 6.6 min (87 atoms, 20 k-points, 7 steps) on 16 vCPUs (AMD EPYC), summing to 14 min.", "r²SCAN single point, 7 runs (spin-polarised): from 87 s (58 atoms, 49 k-points, cell with vacuum) to 4.2 min (87 atoms, 35 k-points, cell with vacuum) on 16 vCPUs (AMD EPYC), summing to 17 min.", "Together these used 10 vCPU-hours.", "These runs were for 4 cuts of its faces together."]}}